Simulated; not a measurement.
{"formula": "HfTa2B6", "space_group": "P6/mmm", "property": "Bader charges", "method": {"name": "r²SCAN, with Bader's analysis of the density", "program": "our DFT code", "known_error": "In our tests on over 100 crystals, our DFT code's and VASP's mean charges of an element differed by 0.01 e in the median, and by about 0.3 e at most, in perchlorates, where our DFT code's match a calculation with all the electrons."}, "notes": ["A Bader charge is not an oxidation state: in a salt it's usually smaller, and in an alloy it also counts how the atoms share the space.", "Our own script averages the atoms' charges, and gives any maximum of the density on a bond between two like atoms of a non-metal or metalloid to those atoms.", "Electrons between the atoms, as in an electride, count as an atom's unless the density has a maximum there.", "The values leave out spin–orbit coupling."], "structure": {"cell": {"a": 5.378, "c": 3.354}, "sites": [["Hf", "1a", 0, 0, 0], ["Ta", "2c", "1/3", "2/3", 0], ["B", "6k", 0.3349, 0, 0.5]], "relaxed_in": "r²SCAN", "starting_structure": "a calculated one from the Alexandria database"}, "values": {"mean_charges_e": {"Hf": 1.69, "Ta": 1.51, "B": -0.78}, "mean_basin_volumes_Å3": {"Hf": 10.8, "Ta": 11.7, "B": 8.3}}, "ground_state": {"method": "r²SCAN", "program": "our DFT code", "energy_above_hull_meV_per_atom": 38, "magnetic_order": "none"}, "run_times": {"this_property": ["Our DFT code, r²SCAN single point with Bader charges (9 atoms, 1,215 k-points): 20 s on 4 vCPUs (AMD EPYC)."]}}